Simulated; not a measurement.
{"formula": "AgCoO2", "space_group": "P6_3/mmc", "property": "point defect", "of": {"defect": "S on O's site"}, "method": {"name": "DD-RSH-CAM supercell at one k-point, with the atoms held where r²SCAN left them after a search in PBEsol, and corrected for its size", "program": "VASP 6.6.1, with our DFT code for the band gap and the permittivities, and pydefect 0.10.1 for the correction"}, "notes": ["Charges from +2 to −2 were calculated, in a supercell of 96 atoms whose images lie 9.9 Å apart. There, at one mean-value k-point, away from Γ, VASP relaxed 15 defect structures with PBEsol, and then, with r²SCAN, the best at each charge that the defect held. A relaxation stops, often at its first step in the second functional, once it is predicted to gain under 4 meV more in the first or 8 meV in the second, and that gain is counted. One that runs out of steps may have up to 50 meV left. The size correction (after Kumagai and Oba) uses a static permittivity of 11.3 to 13.0 by axis.", "VASP then ran DD-RSH-CAM on one of the defect's structures and on the perfect cell, with the atoms held. Those are the states that were stable in r²SCAN or might become so, and the hybrid hasn't tested any other charge. The valence-band top is the perfect cell's highest level, moved by r²SCAN's step from its k-point to the true top, and the gap of 3.4 eV is DD-RSH-CAM's by our DFT code. DD-RSH-CAM's share of exact exchange falls from 100% at short range to 10% at long range, which is the inverse of the crystal's electronic permittivity, and is half way between at 0.3 Å. Where a band edge is made of d levels whose shell isn't full, DD-RSH-CAM's gap can be far too wide: by 1 to 3 eV in the monoxides from MnO to NiO (Liu et al., 2020, J. Phys.: Condens. Matter 32, 015502). In our tests it is 0.7 eV too wide in TiO₂, whose shell is empty, and in LiCoO₂, whose cobalt has no moment, it is 6.5 eV where HSE06 gives 4.2.", "An electron that might trap itself beside it wasn't sought. Only the nearest neighbours are listed, so longer bonds may be left out. The host's Co may turn high-spin beside a defect, which wasn't sought, so lower states may have been missed.", "The remaining notes are on the crystal's structure and ground state.", "r²SCAN puts Cu's and Ag's filled d levels too high, so such a compound's gap is typically 0.8 to 1.5 eV too narrow, and can close."], "caution": "Some of these results are doubtful; see the notes after them.", "structure": {"cell": {"a": 2.859, "c": 12.282}, "sites": [["Ag", "2c", "1/3", "2/3", 0.25], ["Co", "2a", 0, 0, 0], ["O", "4f", "1/3", "2/3", 0.0778]], "relaxed_in": "r²SCAN", "starting_structure": "a calculated one from the Materials Project"}, "values": {"host_band_gap_eV": 3.38, "stable_charges": [0], "transition_levels": []}, "ground_state": {"method": "r²SCAN", "program": "our DFT code", "energy_above_hull_meV_per_atom": 0, "magnetic_order": "none"}, "notes_on_the_results": {"notes": ["The defect is neutral at every Fermi level, with no level found in the gap. No positive state was found to be stable in the gap. No negative state was found to be stable in the gap.", "Counting from the valence-band top, the study from r²SCAN's energies, in HSE06's gap of 2.8 eV, has no level in the gap.", "At a charge of 0, it has 3 Co at 2.11 Å and 1 Ag at 2.21 Å, where O had 3 Co at 1.91 Å and 1 Ag at 2.12 Å.", "At a charge of 0, DD-RSH-CAM leaves a force of 0.9 eV/Å, net of any in the perfect cell, on an atom, so that state might gain up to some tenths of an eV by relaxing."], "on_the_method": {"known_error": "This sort of defect wasn't checked systematically, but donors' levels deeper than 0.1 eV were 0.4 eV from measured ones on average, and anion vacancies' 0.2 eV."}}, "run_times": {"this_property": ["Our DFT code, r²SCAN DFPT permittivity and Born charges with their ground state (8 atoms, 363 k-points, further k-points of its own for the field's response): 32 s on 4 vCPUs (Intel Xeon 6975P-C).", "Our DFT code, RPA@r²SCAN dielectric matrix at one q-point with its ground state (8 atoms, 9 k-points, 781 empty bands, 150 eV screening cutoff): 15 s on 4 vCPUs (Intel Xeon).", "Our DFT code, DD-RSH-CAM single point (8 atoms, 300 k-points): 43 s on 16 vCPUs (Intel Xeon).", "Our DFT code, DD-RSH-CAM's screened stand-in single point with band energies (8 atoms, 300 k-points, bands at 4 k-points): 2.0 min on 16 vCPUs (Intel Xeon).", "Our DFT code, r²SCAN single point (8 atoms, 128 k-points): 3 s on 4 vCPUs (AMD EPYC 9R45).", "Our DFT code, HSE06 single point with band energies (8 atoms, 300 k-points, bands at 4 k-points): 50 s on 16 vCPUs (Intel Xeon).", "Our DFT code, r²SCAN single point with band energies (8 atoms, 300 k-points, bands at 4 k-points): 6 s on 4 vCPUs (Intel Xeon).", "Our DFT code, r²SCAN DFPT Γ-point phonons, permittivity and Born charges with their ground state (8 atoms, 363 k-points, further k-points of its own for the field's response): 21 s on 16 vCPUs (AMD EPYC).", "pydefect, finite-size charge corrections, 13 runs: 2 to 3 s each on 4 vCPUs, summing to 32 s.", "Its runs, timed or not, include those on the perfect crystal, and the semilocal search for the defect's structures."]}}